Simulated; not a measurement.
{"formula": "EuAl", "space_group": "Pmmn", "property": "magnetic ordering temperature, exchange couplings and magnons", "method": {"name": "r²SCAN+U (U = 5.4 eV on Eu) linear response, with a classical Monte Carlo", "program": "The DFT code and UppASD 6.0.2"}, "notes": ["The spins are turned slightly, with all the electrons free to relax, and the energy is mapped on E = −Σ J e·e over pairs of unit vectors, so a positive J favours parallel spins.", "The Curie–Weiss temperature is much rougher than an ordering temperature, and can have the wrong sign where couplings compete.", "A coupling's neighbours are the number of such pairs that an atom of its first site has, on average.", "An element's sites are numbered as they come in the structure.", "The remaining notes are on the crystal's structure and ground state.", "r²SCAN puts Eu's filled 4f levels too high, which narrows the gap of a compound of divalent Eu or closes it, and its volume can be 5% too small.", "r²SCAN can choose the wrong magnetic order in a metal."], "caution": "Some of these results are doubtful; see the notes after them.", "values": {"curie_temperature_K": 144, "mean_field_temperature_K": 198, "curie_weiss_temperature_K": 194, "model_keeps_the_order": true, "magnon_bandwidth_meV": 25, "mean_spins_with_what_they_induce_μB": {"Eu1": 7.33, "Eu2": 7.48, "Eu3": 7.39}, "chief_couplings": [{"pair": "Eu2–Eu2", "distance_Å": 3.39, "neighbours": 1, "J_meV": 7.5}, {"pair": "Eu2–Eu2", "distance_Å": 3.59, "neighbours": 2, "J_meV": 6.6}, {"pair": "Eu2–Eu2", "distance_Å": 6.04, "neighbours": 1, "J_meV": -3.8}, {"pair": "Eu1–Eu3", "distance_Å": 3.47, "neighbours": 2, "J_meV": 3.0}, {"pair": "Eu1–Eu3", "distance_Å": 3.88, "neighbours": 4, "J_meV": 6.0}, {"pair": "Eu2–Eu3", "distance_Å": 3.63, "neighbours": 2, "J_meV": 7.4}, {"pair": "Eu2–Eu3", "distance_Å": 4.08, "neighbours": 1, "J_meV": 6.5}, {"pair": "Eu3–Eu3", "distance_Å": 3.75, "neighbours": 1, "J_meV": 10.4}, {"pair": "Eu1–Eu2", "distance_Å": 4.37, "neighbours": 2, "J_meV": 5.3}]}, "structure": {"origin_choice": 2, "cell": {"a": 5.748, "b": 9.429, "c": 9.945}, "sites": [["Eu", "2a", 0.25, 0.25, 0.0089], ["Eu", "4e", 0.25, 0.0703, 0.4144], ["Eu", "4e", 0.25, 0.5513, 0.8086], ["Al", "2b", 0.25, 0.75, 0.5417], ["Al", "4e", 0.25, 0.6069, 0.1275], ["Al", "4f", 0.008, 0.25, 0.6857]], "relaxed_in": "r²SCAN", "starting_structure": "a calculated one from the Materials Project"}, "ground_state": {"method": "r²SCAN", "program": "dft", "energy_above_hull_meV_per_atom": 0, "magnetic_order": "ferromagnetic"}, "notes_on_the_results": {"notes": ["Europium's couplings are weak, so they can be sensitive to the PAW data, to the U, and to the orbitals on which that acts, which here are orthogonalised pseudo-atomic ones.", "In this calculation it is a metal. The moment on Al1 (0.13 μB) counts as induced, and not as a spin. Induced moments are by Hirshfeld's partitioning.", "All of one atom's couplings add up to: Eu1 +53.8, Eu2 +58.5, Eu3 +39.8 meV. The model fades them out between 12 and 24 Å, and each sum is of the faded ones, though the chief couplings are given whole.", "In the model this order is stable against every small turn, so no spiral, canting or other order lies lower.", "Couplings that oppose this order cancel 32% of those that favour it. The Monte Carlo's figure is sensitive to errors in that share.", "The magnons are from linear spin-wave theory without anisotropy, and the stiffness D of ħω = Dq² is 39 meV Å², the geometric mean of three principal values that run from 24 to 57. That is an exchange stiffness A of 2.2 pJ/m. But the long waves depend too much on distant couplings for that to be given as a value. The higher magnons would be broadened by the electrons' spin flips.", "The response is on a k-mesh of 250 points, with a smearing of 0.1 eV.", "A metal's distant couplings converge slowly. In our test on 142 metals of up to 16 atoms, by the force theorem, a k-mesh 1.5 times as fine, with the couplings faded out by 36 Å, changed the mean-field temperature by a median 1%. It changed those stiffnesses and magnon speeds that we would give as values by a median 3%, and one in ten by over 14%, and it reversed the order's stability against small turns in 9 of the metals.", "The remaining notes are on the crystal's structure and ground state.", "Learned potentials relaxed some other structures of this formula and put them higher, and DFT didn't calculate them, so one may still be lower."]}, "run_times": {"this_property": ["r²SCAN+U single point (20 atoms, 45 k-points, spin-polarised, light settings): 14 s on 16 vCPUs (AMD EPYC).", "r²SCAN+U single point with exchange couplings (20 atoms, 250 k-points, spin-polarised): 25 min on 60 vCPUs (Intel Xeon).", "UppASD, classical Heisenberg Monte Carlo temperature scan with the model's ground state and spin waves (10 spins and 5,356 couplings per cell, supercells of some thousands of spins): 7.7 min on 2 vCPUs (AMD EPYC).", "Together these used 25 vCPU-hours."]}}